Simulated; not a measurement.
{"formula": "V4AuC3", "space_group": "P6_3/mmc", "property": "plasma frequency and Fermi velocity", "method": {"name": "r²SCAN", "program": "The DFT code and BoltzTraP2 26.3.1", "known_error": "In our tests on 28 metals, its plasma frequencies missed the measured ones by 13% in the median and were mostly too high, most of all in the magnets Fe and FeSn, at 1.7 and 2.6 times the measured."}, "notes": ["BoltzTraP2 interpolated the bands from 736 irreducible k-points. The sums over the Fermi surface are at 300 K, without spin–orbit coupling. The plasma frequency is Drude's, unscreened. All electrons are taken to have one mean free path λ, which isn't calculated. Correlations that make electrons heavier are left out."], "values": {"plasma_frequency_eV": 2.91, "rms_fermi_velocity_1e5_m_per_s": 2.38, "resistivity_times_mean_free_path_1e-16_ohm_m2": 15.7, "lowest_plasma_frequency_eV": 2.14, "highest_plasma_frequency_eV": 3.23, "resistivity_times_mean_free_path_along_best_axis_1e-16_ohm_m2": 13.0, "resistivity_times_mean_free_path_along_worst_axis_1e-16_ohm_m2": 27.1}, "structure": {"cell": {"a": 2.919, "c": 23.07}, "sites": [["V", "4e", 0, 0, 0.1511], ["V", "4f", "1/3", "2/3", 0.0533], ["Au", "2c", "1/3", "2/3", 0.25], ["C", "2a", 0, 0, 0], ["C", "4f", "1/3", "2/3", 0.6063]], "relaxed_in": "r²SCAN", "starting_structure": "a calculated one from the Open Quantum Materials Database"}, "ground_state": {"method": "r²SCAN", "program": "dft", "energy_above_hull_meV_per_atom": 61, "magnetic_order": "none"}, "notes_on_the_results": {"notes": ["The plasma frequency is 3.23 eV in the ab plane and 2.14 along c, with a root mean square of 2.91. On their own k-mesh, these sums have 0.61 states per eV and atom at the Fermi level.", "The resistivity times λ is 13.0 × 10⁻¹⁶ Ω m² in the ab plane and 27.1 along c, with a harmonic mean of 15.7."]}, "run_times": {"this_property": ["r²SCAN single point with band energies, 7 runs (16 atoms, 392 k-points): from 7 s (bands at 60 k-points) to 26 s (bands at 320 k-points) on 16 vCPUs, summing to 1.9 min.", "BoltzTraP2, band interpolation and Boltzmann transport, 4 runs (16 atoms, 12 bands): from 4 s (104 irreducible k-points) to 8 s (736 irreducible k-points) on 4 vCPUs (Intel Xeon), summing to 22 s.", "Together these used 32 vCPU-minutes."]}}